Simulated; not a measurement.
{"formula": "WMoS4", "space_group": "P-3m1", "property": "effective masses", "method": {"name": "r²SCAN+rVV10 without spin–orbit coupling or phonons, as the bare bands' conductivity masses, averaged over each edge's carriers at 300 K", "program": "The DFT code and BoltzTraP2 26.3.1", "known_error": "In our tests against HSE06 with spin–orbit coupling, r²SCAN's mean masses were 8% off for the electrons of 12 semiconductors and 13% off for the holes of nine, which were mostly too light."}, "notes": ["A carrier's mass is the harmonic mean over directions.", "The distance to the next band is the least at one k-point, among the states within 0.1 eV of the edge.", "A density-of-states mass gives the effective density of states at 300 K, and can lie under the conductivity mass where a band isn't parabolic.", "Spin–orbit coupling on its heavy atoms can change the masses markedly."], "caution": "The crystal's structure or ground state is in some doubt; see the notes after the results.", "values": {"electron_mass_mₑ": 0.76, "electron_masses_by_direction_mₑ": {"in the ab plane": 0.54, "along c": 5.1}, "electron_density_of_states_mass_mₑ": 2.8, "effective_density_of_conduction_states_at_300_K_per_cm3": 1.2e+20, "conduction_bottom_at": "K", "distance_to_the_next_conduction_band_eV": 0.0, "hole_mass_mₑ": 0.91, "hole_masses_by_direction_mₑ": {"in the ab plane": 0.67, "along c": 3.2}, "hole_density_of_states_mass_mₑ": 0.81, "effective_density_of_valence_states_at_300_K_per_cm3": 1.8e+19, "valence_top_at": "Γ", "distance_to_the_next_valence_band_eV": 0.12}, "structure": {"cell": {"a": 3.172, "c": 24.925}, "sites": [["W", "2d", "1/3", "2/3", 0.1253], ["Mo", "2d", "1/3", "2/3", 0.6247], ["S", "2d", "1/3", "2/3", 0.3128], ["S", "2d", "1/3", "2/3", 0.4377], ["S", "2d", "1/3", "2/3", 0.8121], ["S", "2d", "1/3", "2/3", 0.9374]], "relaxed_in": "r²SCAN+rVV10", "starting_structure": "a calculated one from the Alexandria database"}, "ground_state": {"method": "r²SCAN+rVV10", "program": "dft", "energy_above_hull_meV_per_atom": 0, "magnetic_order": "none"}, "notes_on_the_results": {"notes": ["Two bands meet at the conduction bottom.", "The remaining notes are on the crystal's structure and ground state.", "The crystal's relaxation moved far from the starting structure.", "At its size, the gap in r²SCAN+rVV10 is typically 20 to 40% too narrow, by our tests, and can be under half the real one."]}, "run_times": {"this_property": ["r²SCAN+rVV10 single point with band energies, 5 runs (12 atoms, 144 k-points): from 7 s (bands at 42 k-points) to 14 s (bands at 320 k-points) on 16 vCPUs (AMD EPYC), summing to 51 s.", "BoltzTraP2, band interpolation and Boltzmann transport (12 atoms, 7 bands, 398 irreducible k-points): 6 s on 4 vCPUs (Intel Xeon).", "Together these used 14 vCPU-minutes."]}}